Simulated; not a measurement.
{"formula": "In2TiTa2S6", "space_group": "C2/m", "property": "Bader charges", "method": {"name": "r²SCAN, with Bader's analysis of the density", "program": "our DFT code", "known_error": "In our tests on over 100 crystals, our DFT code's and VASP's mean charges of an element differed by 0.01 e in the median, and by about 0.3 e at most, in perchlorates, where our DFT code's match a calculation with all the electrons."}, "notes": ["A Bader charge is not an oxidation state: in a salt it's usually smaller, and in an alloy it also counts how the atoms share the space.", "Our own script averages the atoms' charges, and gives any maximum of the density on a bond between two like atoms of a non-metal or metalloid to those atoms.", "Electrons between the atoms, as in an electride, count as an atom's unless the density has a maximum there.", "The values leave out spin–orbit coupling."], "structure": {"cell": {"a": 5.947, "b": 10.275, "c": 8.339, "beta": 104.65}, "sites": [["In", "4g", 0, 0.2765, 0], ["Ti", "2c", 0, 0, 0.5], ["Ta", "4h", 0, 0.3591, 0.5], ["S", "4i", 0.3857, 0, 0.7001], ["S", "8j", 0.1044, 0.1688, 0.326]], "relaxed_in": "r²SCAN", "starting_structure": "a calculated one from the Alexandria database"}, "values": {"mean_charges_e": {"In": 0.57, "Ti": 1.75, "Ta": 1.82, "S": -1.09}, "mean_basin_volumes_Å3": {"In": 29.6, "Ti": 9.0, "Ta": 12.7, "S": 24.8}}, "ground_state": {"method": "r²SCAN", "program": "our DFT code", "energy_above_hull_meV_per_atom": 111, "magnetic_order": "none"}, "run_times": {"this_property": ["Our DFT code, r²SCAN single point with Bader charges (11 atoms, 375 k-points): 12 s on 16 vCPUs (Intel Xeon)."]}}